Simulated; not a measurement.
{"formula": "RhIr3", "space_group": "Cmmm", "property": "plasma frequency and Fermi velocity", "method": {"name": "r²SCAN", "program": "The DFT code and BoltzTraP2 26.3.1", "known_error": "In our tests on 28 metals, its plasma frequencies missed the measured ones by 13% in the median and were mostly too high, most of all in the magnets Fe and FeSn, at 1.7 and 2.6 times the measured."}, "notes": ["BoltzTraP2 interpolated the bands from 1458 irreducible k-points. The sums over the Fermi surface are at 300 K, without spin–orbit coupling. The plasma frequency is Drude's, unscreened. All electrons are taken to have one mean free path λ, which isn't calculated. Correlations that make electrons heavier are left out."], "values": {"plasma_frequency_eV": 9.7, "rms_fermi_velocity_1e5_m_per_s": 7.16, "resistivity_times_mean_free_path_1e-16_ohm_m2": 3.93, "lowest_plasma_frequency_eV": 9.54, "highest_plasma_frequency_eV": 9.95, "resistivity_times_mean_free_path_along_best_axis_1e-16_ohm_m2": 3.71, "resistivity_times_mean_free_path_along_worst_axis_1e-16_ohm_m2": 4.07}, "structure": {"cell": {"a": 5.417, "b": 7.669, "c": 2.71}, "sites": [["Rh", "2a", 0, 0, 0], ["Ir", "2b", 0.5, 0, 0], ["Ir", "4f", 0.25, 0.25, 0.5]], "relaxed_in": "r²SCAN", "starting_structure": "a calculated one from the Alexandria database"}, "ground_state": {"method": "r²SCAN", "program": "dft", "energy_above_hull_meV_per_atom": 5, "magnetic_order": "none"}, "notes_on_the_results": {"notes": ["The plasma frequency is 9.95 eV along c, 9.60 along a and 9.54 along b, with a root mean square of 9.70. On their own k-mesh, these sums have 0.99 states per eV and atom at the Fermi level.", "The resistivity times λ is 3.71 × 10⁻¹⁶ Ω m² along c, 4.03 along a and 4.07 along b, with a harmonic mean of 3.93."]}, "run_times": {"this_property": ["r²SCAN single point with band energies, 4 runs (4 atoms, 768 k-points): from 15 s (bands at 320 k-points) to 25 s (bands at 553 k-points) on 4 vCPUs (Intel Xeon), summing to 76 s.", "r²SCAN single point with band energies (4 atoms, 768 k-points, bands at 1,458 k-points): 13 s on 16 vCPUs (Intel Xeon).", "BoltzTraP2, band interpolation and Boltzmann transport, 3 runs (4 atoms): from 21 s (11 bands, 230 irreducible k-points) to 28 s (13 bands, 1,458 irreducible k-points) on 4 vCPUs (Intel Xeon), summing to 72 s.", "Together these used 13 vCPU-minutes."]}}